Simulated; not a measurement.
{"formula": "CaLa2FeO6", "space_group": "C2/m", "property": "Bader charges", "method": {"name": "r²SCAN+U (U = 2.5 eV on Fe), with Bader's analysis of the density", "program": "our DFT code", "known_error": "In our tests on over 100 crystals, our DFT code's and VASP's mean charges of an element differed by 0.01 e in the median, and by about 0.3 e at most, in perchlorates, where our DFT code's match a calculation with all the electrons."}, "notes": ["Sites are numbered by element in the order of the structure's list, and are given only where an element's atoms differ by 0.05 e or more.", "A Bader charge is not an oxidation state: in a salt it's usually smaller, and in an alloy it also counts how the atoms share the space.", "Our own script averages the atoms' charges, and gives any maximum of the density on a bond between two like atoms of a non-metal or metalloid to those atoms.", "The remaining notes are on the crystal's structure and ground state.", "In our tests on oxides, the gap in r²SCAN with a U missed measured ones by 0.5 eV on average, and was about as often too wide as too narrow.", "r²SCAN+U can choose the wrong magnetic order, or give one to a crystal that really has none."], "values": {"mean_charges_e": {"Ca": 1.53, "La": 2.13, "Fe": 1.97, "O": -1.29}, "charges_of_unlike_sites_e": {"O1": -1.36, "O2": -1.26}, "mean_basin_volumes_Å3": {"Ca": 10.6, "La": 18.7, "Fe": 6.9, "O": 13.2}}, "structure": {"cell": {"a": 9.909, "b": 5.538, "c": 5.704, "beta": 121.24}, "sites": [["Ca", "2a", 0, 0, 0], ["La", "4i", 0.2426, 0, 0.7312], ["Fe", "2d", 0, 0.5, 0.5], ["O", "4i", 0.2621, 0, 0.1514], ["O", "8j", 0.0621, 0.2654, 0.3408]], "relaxed_in": "r²SCAN+U (U = 2.5 eV on Fe)", "starting_structure": "a calculated one from the Materials Project"}, "ground_state": {"method": "r²SCAN+U", "program": "our DFT code", "energy_above_hull_meV_per_atom": 71, "magnetic_order": "antiferromagnetic"}, "notes_on_the_results": {"notes": ["The remaining notes are on the crystal's structure and ground state.", "The crystal's relaxation began in space group P-1 with 10 atoms in the primitive cell, and ended within 0.03 Å of the higher symmetry of space group C2/m."]}, "run_times": {"this_property": ["Our DFT code, r²SCAN+U single point with Bader charges (20 atoms, 175 k-points, spin-polarised): 63 s on 16 vCPUs (AMD EPYC)."]}}